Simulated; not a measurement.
{"formula": "La2Ag2O2TeSe", "space_group": "P4mm", "property": "point defect", "of": {"defect": "F on Te's site"}, "method": {"name": "r²SCAN supercell at one k-point, searched from several starting structures in PBEsol, corrected for its size, and set against HSE06's band edges", "program": "VASP 6.6.1, with our DFT code for the band edges and the permittivity, and pydefect 0.10.1 for the correction"}, "notes": ["Charges from +1 to −1 were calculated, in a supercell of 64 atoms whose images lie 11.8 Å apart. There, at one mean-value k-point, away from Γ, VASP relaxed eleven defect structures with PBEsol, and then, with r²SCAN, the best at each charge that the defect held. A relaxation stops, often at its first step in the second functional, once it is predicted to gain under 4 meV more in the first or 8 meV in the second, and that gain is counted. One that runs out of steps may have up to 50 meV left. The size correction (after Kumagai and Oba) uses a static permittivity of 17 to 23 by axis.", "F₂ and O₂ are taken as no richer than at 1000 K and 1 bar, and all else is at 0 K.", "Only the nearest neighbours are listed, so longer bonds may be left out.", "The remaining notes are on the crystal's structure and ground state.", "r²SCAN puts Cu's and Ag's filled d levels too high, so such a compound's gap is typically 0.6 to 1.1 eV too narrow, and can close.", "With spin–orbit coupling a gap in r²SCAN is usually too narrow, so it needn't be nearer the real one than the gap without."], "values": {"host_band_gap_eV": 2.05, "stable_charges": [1, -1], "further_charges_may_be_stable": true, "transition_levels": [{"charges": "+1/-1", "above_valence_band_eV": 0.79, "below_conduction_band_eV": 1.26}], "formation_energy_with_fermi_level_at_valence_band_top_eV": {"+1": 1.11, "0": 1.96, "-1": 2.69}, "formation_energy_with_fermi_level_in_mid_gap_eV": 1.67, "growth_for_these_energies": {"favours_the_defect": "most", "chemical_potentials_from_elements_at_0_K_eV": {"F": -4.38, "Te": -0.36}, "in_equilibrium_with": ["elemental Ag", "solid LaAgOTe from OQMD", "solid LaOF from the Materials Project"]}, "capture_of_a_carrier": {"charge_before": 1, "captures": "electron", "zero_phonon_line_eV": 1.2, "relaxation_energy_eV": 0.52, "mean_phonon_energy_meV": 15, "huang_rhys_factor": 33.7, "classical_barrier_to_nonradiative_capture_eV": 0.23, "emission_peak_if_radiative_eV": 0.68, "emission_width_at_300_K_eV": 0.39}}, "structure": {"cell": {"a": 4.183, "c": 9.701}, "sites": [["Ag", "2c", 0.5, 0, 0], ["La", "1a", 0, 0, 0.3555], ["La", "1b", 0.5, 0.5, 0.5995], ["O", "2c", 0.5, 0, 0.4788], ["Te", "1a", 0, 0, 0.7943], ["Se", "1b", 0.5, 0.5, 0.1888]], "relaxed_in": "r²SCAN", "starting_structure": "a calculated one from the Open Quantum Materials Database"}, "ground_state": {"method": "r²SCAN", "program": "our DFT code", "energy_above_hull_meV_per_atom": 3, "magnetic_order": "none"}, "notes_on_the_results": {"notes": ["Aligned by the mean electrostatic potential, HSE06's valence-band top lies 0.32 eV below r²SCAN's, and its conduction-band bottom 0.10 eV above r²SCAN's, whose gap is 1.62 eV with the supercell's settings. These values leave out spin–orbit coupling, which narrows the ground state's gap by 0.19 eV. Unless it is said below, a deep level stays put while those edges move, so its depth changes by that edge's shift.", "The level (+1/−1) takes more than one electron at once, but there the charge 0 lies 0.06 eV higher, so near that a negative U isn't shown.", "At a charge of +1, it has 4 La at 2.57 to 3.59 Å and 3 O at 2.71 to 3.05 Å, where Te had 4 Ag at 2.89 Å and 4 La at 3.51 Å (of which 4 Ag are now 3.42 to 4.19 Å away), and lies 1.2 Å off the site. At a charge of −1, it has 4 O at 2.59 to 2.92 Å, 5 La at 2.68 to 3.19 Å and 2 Ag at 3.04 Å, where Te had 4 Ag at 2.89 Å and 4 La at 3.51 Å (of which 2 Ag are now 4.12 to 4.40 Å away), and lies 1.5 Å off the site, and 2 Ag atoms have moved 1.0 Å towards the defect's site.", "These energies put the crystal 3 meV per atom above its competing phases of other formulas, which is within the functional's error, so it is taken as level with them, which narrows the chemical potentials' range or fixes them.", "At a charge of +1 the defect can capture an electron from the conduction-band bottom, which frees 1.20 eV. The atoms then move, by 5.0 amu^½ Å in mass-weighted distance, and give 0.52 eV to phonons, so the emission peaks at 0.68 eV. Of that relaxation, 0.15 eV is the correction for the cell's size, mostly for the ions' polarisation beyond it. The motion and its forces are only those within the cell. By the forces that set off that motion, the phonons' mean energy is 15 meV, and so the Huang–Rhys factor is 34. That makes the band 0.21 eV wide at half its height in the cold, and 0.39 eV at 300 K. The two states' parabolas cross 0.23 eV up, which is the classical barrier to capture without light. Any error in HSE06's gap passes into these energies. This capture is at the level (+1/0), 0.84 eV above the valence-band top and 1.20 eV below the conduction-band bottom. That isn't among the levels above, since the state at a charge of 0 misses being stable by 0.06 eV where it comes nearest. In that state, with one unpaired electron and 70% of the atoms' spin on four Ag and four Se, it has 4 La at 2.56 to 3.48 Å and 3 O at 2.65 to 2.95 Å, where Te had 4 Ag at 2.89 Å and 4 La at 3.51 Å (of which 4 Ag are now 3.44 to 4.03 Å away), and lies 1.3 Å off the site. Stiff modes rule the phonons' mean energy, so the Huang–Rhys factor is a lower bound. In our tests in GaN, this method's emission peaks were 0.15 to 0.9 eV too low."], "on_the_method": {"known_error": "Twenty donors' levels were 0.15 eV from measured ones on average, but the seven deeper than 0.1 eV were 0.4 off and the worst 1.4; formation energies were 0.5 eV off for Schottky and Frenkel pairs, nearly all in halides, and a like calculation of neutral oxygen vacancies was 0.8 eV off."}}, "run_times": {"this_property": ["Our DFT code, r²SCAN single point (8 atoms, 64 k-points): 11 s on 4 vCPUs (AMD EPYC).", "Our DFT code, HSE06 single point with band energies (8 atoms, 64 k-points, bands at 1 k-point): 46 s on 16 vCPUs (AMD EPYC).", "Our DFT code, r²SCAN single point with band energies (8 atoms, 147 k-points, bands at 4 k-points): 12 s on 4 vCPUs (AMD EPYC).", "Our DFT code, r²SCAN DFPT Γ-point phonons, permittivity and Born charges with their ground state (8 atoms, 100 k-points, further k-points of its own for the field's response): 39 s on 16 vCPUs (AMD EPYC).", "pydefect, finite-size charge corrections, 11 runs: 2 to 3 s each on 4 vCPUs (AMD EPYC), summing to 23 s.", "Its runs, timed or not, include those on the perfect crystal, and any on an element, but not those behind its hull of competing phases."]}}